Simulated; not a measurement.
{"property": "hyperfine couplings of a paramagnetic defect, as ESR and ENDOR would see them", "host": "β-Si₃N₄", "formula": "Si3N4", "defect": "Si on a site of N next to Si on a site of N", "symbol": "Si_N–Si_N", "charge": 1, "spin_S": "1/2", "lies_on": "site 1 of N's 2 kinds (3 Si at a mean 1.73 Å in the crystal) and site 1 of N's 2 kinds (3 Si at a mean 1.73 Å in the crystal)", "method": "Every coupling is calculated by DFT, and not measured, in the plane-wave PAW program VASP 6.6.1 (a patched build), with the tensors as in Szász, Hornos, Marsman and Gali (Phys. Rev. B 88, 075202). Each is under its method's name: the screened hybrid HSE06; DD-PBE0, an unscreened hybrid with a share of 1/ε∞ = 0.248 of exact exchange (with ε∞ from r²SCAN in our DFT code); the meta-GGA r²SCAN; or the GGA PBEsol. With less exact exchange a trapped carrier tends to spread further. The cell has 168 sites, on r²SCAN's lattice from our DFT code, with the Γ point alone, a cutoff of 400 eV and the PAW files N and Si_GW. The starting structure and the spin came from an earlier search over sites, shapes and spins, in r²SCAN and HSE06 in our DFT code. HSE06 relaxed it at that spin, aiming at forces under 0.05 eV/Å. Each method was then made self-consistent at that one structure and spin, from HSE06's orbitals. The contact term includes VASP's perturbative term for the core's polarisation at N, which VASP finds with a GGA's potential in every method. It leaves out the frozen core's polarisation at Si. The calculation is scalar-relativistic, with no spin–orbit coupling, and so has no g shift and no orbital term. It has no vibrations either. Nuclear spins, moments and abundances are from EasySpin's table, after Stone (IAEA INDC(NDS)-0658 and 0650).", "lab_check": "For nuclei other than transition-metal guests' own, the method passed its check against 73 measured couplings of 45 centres: HSE06's median error in a coupling's size was 7%, with 65 within 30%. DD-PBE0's was 7%, r²SCAN's 10% and PBEsol's 19%. HSE06's median error in 16 measured quadrupole couplings' sizes was 8%, and 58 of 71 centres had the point group of their source's model. Signs weren't checked, and many of the measured values were read from abstracts or from others' tables. Another 8 measured centres have no finished calculation.", "known_error": "In tests in HSE06 on a few centres, the largest coupling of the atom with the most spin changed by up to 7% in a cell twice as large (5 centres, in SiC, AlN, Si₃N₄ and HfO₂), by up to 3% with a higher cutoff and finer grids (9 centres), and by under 1% when relaxed further (10). In the first two of those tests, weaker couplings changed by up to 11% and 6%. All of those were at the Γ point. For five more centres in smaller cells of InGaZnO₄, In₂O₃ and ZnO, three of them at a mean-value point, the higher cutoff and finer grids changed none by over 4%. In narrower gaps the spin reaches further, and the errors are larger: for Se⁺ in Si, in PBEsol, 512 sites on a mesh changed the nearest Si's coupling by about 20%, and a weaker one by over a factor of two. Each PAW file was tested on a few small radicals or free ions, against all-electron X2C in PySCF in the same functional, with the coupling's operator by our own code. Each isotope below has VASP's error in a for the worst test with s-like spin, and for the worst with pure p or d spin, whose a comes from polarisation alone, where there was such a test. Those errors are percentages of the all-electron HSE06 value, and a positive one lies on the side away from zero. With p or d spin, much of r²SCAN's and PBEsol's difference from HSE06 in a is this error in the core's treatment, so b and the atoms' spins compare the functionals more fairly. The field gradients weren't tested in that way. Quadrupole couplings of B, Zn, Ga, Ge and In may be somewhat off. Searching 61 defects again, with three times the random moves, found a lower state at 7 of their 183 stable charges (4%).", "definitions": "Couplings are for H = S·A·I, with the state's whole spin S, and include the sign of the isotope's magnetic moment. The isotropic part a is the contact term. The axial part b is half of the dipolar principal value of largest size, so an axial tensor has a + 2b along its axis and a − b across it. At g = 2, 28.0 MHz splits a line by 1 mT. Vzz is the electric field gradient's principal value of largest size, and η is |Vxx − Vyy|/|Vzz|. In the methods other than HSE06, b and Vzz are from the principal values whose axes lie nearest to HSE06's. An atom's spin is the net spin, in electrons, of all the space that is nearer to it than to any other atom, so a vacancy's is shared among its neighbours. The parts by angular momentum are those within its PAW sphere, which misses much of a diffuse orbital and can take in some of a neighbour's. Places are in Å from the defect's middle. They and the axes are in the Cartesian frame of the primitive cell below. A small v is a vacancy.", "notes": ["In the search this charge was never the lowest, at any Fermi level in the gap, so it would be seen only out of equilibrium, as after light or irradiation."], "structure_in_HSE06": {"in_words": "One Si lies on a 3-fold site of N, with 4 Si at 2.20 to 2.43 Å. One Si lies on a 3-fold site of N, with 4 Si at 2.20 to 2.43 Å. Those two atoms are 2.43 Å apart.", "atoms_as_element_x_y_z_spin": ["Si 0.00 0.00 1.21 0.32", "Si 0.00 0.00 -1.21 0.33", "Si -1.78 1.27 1.40 0.01", "Si -0.21 -2.18 1.40 0.01", "Si 1.99 0.91 1.40 0.01", "Si 1.99 0.91 -1.45 0.01", "Si -1.78 1.27 -1.45 0.01", "Si -0.21 -2.18 -1.45 0.01"]}, "spin_on_all_atoms_by_element": {"HSE06": {"N": 0.28, "Si": 0.72}, "DD-PBE0": {"N": 0.28, "Si": 0.72}, "r²SCAN": {"N": 0.33, "Si": 0.67}, "PBEsol": {"N": 0.39, "Si": 0.61}}, "isotopes": {"²⁹Si": {"I": "1/2", "γ/2π_MHz/T": -8.465, "natural_abundance_percent": 4.6832, "tests_on_radicals": {"with s-like spin": {"all_electron_a_in_HSE06_MHz": -416, "VASP's_error_percent": {"HSE06": 1, "r²SCAN": -5, "PBEsol": 2}}, "with pure p spin": {"all_electron_a_in_HSE06_MHz": -145, "VASP's_error_percent": {"HSE06": 3, "r²SCAN": -15, "PBEsol": 8}}, "VASP's_error_in_b_in_HSE06_percent": -1}}, "¹⁴N": {"I": "1", "γ/2π_MHz/T": 3.078, "Q_barn": 0.02044, "natural_abundance_percent": 99.632, "tests_on_radicals": {"with s-like spin": {"all_electron_a_in_HSE06_MHz": 127, "VASP's_error_percent": {"HSE06": 2, "r²SCAN": 13, "PBEsol": 5}}, "with pure p spin": {"all_electron_a_in_HSE06_MHz": 26.2, "VASP's_error_percent": {"HSE06": 6, "r²SCAN": 67, "PBEsol": 22}}, "VASP's_error_in_b_in_HSE06_percent": 3}}}, "about_the_shells": "No symmetry was imposed on the runs. The approximate point group has those of the crystal's operations that keep the nearby atoms within 0.07 Å (0.2 Å in a flexible network, if its bonds match), and the main spins and their couplings within 15%, in HSE06 or on a mesh if one was run. Spins and tensors are averaged over it, since the supercell and its k-point often have less symmetry than the defect. Where they split like nuclei by more than that, the group found is too low. A shell is the nuclei of one element that lie about as far from the defect's middle and whose principal values match within about 5% of the largest, by symmetry or by chance. Its values are their mean, and its place, neighbours and axis are those of one of them. Only the defect's own atoms, those with the most spin and the most strongly coupled are given, and none that lies nearly as close to the defect's image in the next cell. The values are for one frozen structure, whose spin can be gathered on fewer atoms than ESR finds. A real centre that hops or tunnels between like distortions shows their average, and one on another of the host's sites may differ.", "approximate_point_group": "C3", "shells": [{"nucleus": "²⁹Si", "count": 1, "role": "the defect's own", "place_Å": "0.00 0.00 1.21", "from_the_nearest_atom_with_the_most_spin_Å": 2.43, "neighbours": "4 Si at 2.20 to 2.43 Å", "spin_on_each_atom": {"HSE06": 0.317, "DD-PBE0": 0.318, "r²SCAN": 0.299, "PBEsol": 0.263}, "spin_in_its_sphere_in_HSE06": {"s": 0.009, "p": 0.132, "d": 0.008}, "isotropic_a_MHz": {"HSE06": -56.6, "DD-PBE0": -55.5, "r²SCAN": -76.5, "PBEsol": -77.0}, "axial_b_MHz": {"HSE06": -42.7, "DD-PBE0": -42.9, "r²SCAN": -40.3, "PBEsol": -35.6}, "principal_values_in_HSE06_MHz": [-142, -14.0, -14.0], "axis_of_b_in_HSE06": "0.00 0.00 1.00"}, {"nucleus": "²⁹Si", "count": 1, "role": "the defect's own and the one with the most spin in HSE06", "place_Å": "0.00 0.00 -1.21", "neighbours": "4 Si at 2.20 to 2.43 Å", "spin_on_each_atom": {"HSE06": 0.325, "DD-PBE0": 0.326, "r²SCAN": 0.306, "PBEsol": 0.268}, "spin_in_its_sphere_in_HSE06": {"s": 0.007, "p": 0.137, "d": 0.007}, "isotropic_a_MHz": {"HSE06": -36.5, "DD-PBE0": -35.2, "r²SCAN": -56.5, "PBEsol": -56.9}, "axial_b_MHz": {"HSE06": -44.6, "DD-PBE0": -44.8, "r²SCAN": -42.2, "PBEsol": -37.0}, "principal_values_in_HSE06_MHz": [-126, 8.13, 8.13], "axis_of_b_in_HSE06": "0.00 0.00 1.00"}, {"nucleus": "¹⁴N", "count": 1, "place_Å": "0.00 0.00 4.08", "from_the_nearest_atom_with_the_most_spin_Å": 5.29, "neighbours": "3 Si at 1.78 Å", "spin_on_each_atom": {"HSE06": 0.064, "DD-PBE0": 0.064, "r²SCAN": 0.066, "PBEsol": 0.067}, "spin_in_its_sphere_in_HSE06": {"s": 0.004, "p": 0.044}, "isotropic_a_MHz": {"HSE06": 8.19, "DD-PBE0": 8.16, "r²SCAN": 9.7, "PBEsol": 6.4}, "core's_part_of_a_in_HSE06_MHz": -3.32, "axial_b_MHz": {"HSE06": 3.42, "DD-PBE0": 3.42, "r²SCAN": 3.57, "PBEsol": 3.37}, "principal_values_in_HSE06_MHz": [15.0, 4.76, 4.76], "axis_of_b_in_HSE06": "0.00 0.00 1.00", "quadrupole_coupling_eQVzz/h_MHz": {"HSE06": -1.4, "DD-PBE0": -1.41, "r²SCAN": -1.38, "PBEsol": -1.26}, "η_in_HSE06": 0.0}, {"nucleus": "¹⁴N", "count": 1, "place_Å": "0.00 0.00 -4.15", "from_the_nearest_atom_with_the_most_spin_Å": 2.94, "neighbours": "3 Si at 1.78 Å", "spin_on_each_atom": {"HSE06": 0.055, "DD-PBE0": 0.055, "r²SCAN": 0.057, "PBEsol": 0.059}, "spin_in_its_sphere_in_HSE06": {"s": 0.003, "p": 0.037}, "isotropic_a_MHz": {"HSE06": 6.67, "DD-PBE0": 6.64, "r²SCAN": 7.97, "PBEsol": 5.19}, "core's_part_of_a_in_HSE06_MHz": -2.82, "axial_b_MHz": {"HSE06": 2.92, "DD-PBE0": 2.92, "r²SCAN": 3.08, "PBEsol": 2.96}, "principal_values_in_HSE06_MHz": [12.5, 3.74, 3.74], "axis_of_b_in_HSE06": "0.00 0.00 1.00", "quadrupole_coupling_eQVzz/h_MHz": {"HSE06": -1.53, "DD-PBE0": -1.54, "r²SCAN": -1.51, "PBEsol": -1.37}, "η_in_HSE06": 0.0}, {"nucleus": "¹⁴N", "count": 6, "place_Å": "2.61 0.34 -2.95", "from_the_nearest_atom_with_the_most_spin_Å": 3.15, "neighbours": "3 Si at 1.72 to 1.74 Å", "spin_on_each_atom": {"HSE06": 0.016, "DD-PBE0": 0.016, "r²SCAN": 0.017, "PBEsol": 0.016}, "spin_in_its_sphere_in_HSE06": {"s": 0.001, "p": 0.011}, "isotropic_a_MHz": {"HSE06": 1.86, "DD-PBE0": 1.86, "r²SCAN": 2.19, "PBEsol": 1.17}, "core's_part_of_a_in_HSE06_MHz": -0.83, "axial_b_MHz": {"HSE06": 0.93, "DD-PBE0": 0.93, "r²SCAN": 1.02, "PBEsol": 0.91}, "principal_values_in_HSE06_MHz": [3.72, 0.94, 0.93], "axis_of_b_in_HSE06": "0.71 0.32 -0.63", "quadrupole_coupling_eQVzz/h_MHz": {"HSE06": -2.13, "DD-PBE0": -2.13, "r²SCAN": -2.02, "PBEsol": -1.97}, "η_in_HSE06": 0.2}, {"nucleus": "¹⁴N", "count": 1, "place_Å": "0.00 0.00 -7.23", "from_the_nearest_atom_with_the_most_spin_Å": 6.01, "neighbours": "3 Si at 1.72 Å", "spin_on_each_atom": {"HSE06": 0.003, "DD-PBE0": 0.003, "r²SCAN": 0.004, "PBEsol": 0.004}, "spin_in_its_sphere_in_HSE06": {"p": 0.002}, "isotropic_a_MHz": {"HSE06": 0.91, "DD-PBE0": 0.9, "r²SCAN": 1.02, "PBEsol": 1.0}, "core's_part_of_a_in_HSE06_MHz": -0.15, "axial_b_MHz": {"HSE06": 0.18, "DD-PBE0": 0.18, "r²SCAN": 0.2, "PBEsol": 0.19}, "principal_values_in_HSE06_MHz": [1.27, 0.73, 0.73], "axis_of_b_in_HSE06": "0.00 0.00 1.00", "quadrupole_coupling_eQVzz/h_MHz": {"HSE06": -1.92, "DD-PBE0": -1.93, "r²SCAN": -1.88, "PBEsol": -1.76}, "η_in_HSE06": 0.0}, {"nucleus": "¹⁴N", "count": 3, "place_Å": "2.86 0.52 -0.03", "from_the_nearest_atom_with_the_most_spin_Å": 3.14, "neighbours": "3 Si at 1.71 to 1.72 Å", "spin_on_each_atom": {"HSE06": 0.0, "DD-PBE0": 0.0, "r²SCAN": 0.001, "PBEsol": 0.004}, "isotropic_a_MHz": {"HSE06": -0.88, "DD-PBE0": -0.88, "r²SCAN": -1.06, "PBEsol": -0.45}, "core's_part_of_a_in_HSE06_MHz": -0.02, "axial_b_MHz": {"HSE06": 0.22, "DD-PBE0": 0.22, "r²SCAN": 0.27, "PBEsol": 0.33}, "principal_values_in_HSE06_MHz": [-1.16, -1.03, -0.44], "axis_of_b_in_HSE06": "0.88 0.47 -0.01", "quadrupole_coupling_eQVzz/h_MHz": {"HSE06": -1.87, "DD-PBE0": -1.88, "r²SCAN": -1.77, "PBEsol": -1.74}, "η_in_HSE06": 0.28}, {"nucleus": "¹⁴N", "count": 3, "place_Å": "-5.28 0.17 -0.03", "from_the_nearest_atom_with_the_most_spin_Å": 5.42, "neighbours": "3 Si at 1.71 to 1.73 Å", "spin_on_each_atom": {"HSE06": 0.002, "DD-PBE0": 0.002, "r²SCAN": 0.003, "PBEsol": 0.005}, "spin_in_its_sphere_in_HSE06": {"p": 0.002}, "isotropic_a_MHz": {"HSE06": 0.56, "DD-PBE0": 0.56, "r²SCAN": 0.65, "PBEsol": 0.52}, "core's_part_of_a_in_HSE06_MHz": -0.12, "axial_b_MHz": {"HSE06": 0.15, "DD-PBE0": 0.14, "r²SCAN": 0.21, "PBEsol": 0.28}, "principal_values_in_HSE06_MHz": [0.85, 0.41, 0.4], "axis_of_b_in_HSE06": "0.98 0.18 -0.03", "quadrupole_coupling_eQVzz/h_MHz": {"HSE06": -2.26, "DD-PBE0": -2.27, "r²SCAN": -2.2, "PBEsol": -2.09}, "η_in_HSE06": 0.28}], "agreement_between_methods": {"about": "Each is against HSE06. The overlap is 1 − Σ|s − s′|/Σ(|s| + |s′|) over all atoms, and is 1 where their spins are the same. The counts and the mean are over the shells above that have a principal value of 5 MHz or more in HSE06, and the mean is of the changes' sizes, in the principal value whose axis lies nearest to that of HSE06's largest. DD-PBE0 has nearly HSE06's share of exact exchange in this host, so their agreement is little test.", "DD-PBE0": {"overlap_of_the_atoms'_spins": 1.0, "shells_with_the_same_sign_of_a": "4 of 4", "same_strongest_shell": true, "mean_change_in_the_largest_principal_value_percent": 0}, "r²SCAN": {"overlap_of_the_atoms'_spins": 0.95, "shells_with_the_same_sign_of_a": "4 of 4", "same_strongest_shell": true, "mean_change_in_the_largest_principal_value_percent": 12}, "PBEsol": {"overlap_of_the_atoms'_spins": 0.89, "shells_with_the_same_sign_of_a": "4 of 4", "same_strongest_shell": true, "mean_change_in_the_largest_principal_value_percent": 8}}, "host_crystal": {"space_group": "P6_3/m", "primitive_cell_Å": ["0.0000 0.0000 -2.9061", "3.8027 -6.5865 0.0000", "-7.6055 0.0000 0.0000"], "supercell_matrix": [[0, 2, 1], [0, 1, -1], [-4, -1, 0]], "nearest_image_Å": 13.2}, "run_times": ["a rough start in PBEsol or PBEsol+U, an HSE06 relaxation, and the couplings in HSE06 and then in the three other methods, in VASP (168 atoms): 3,818 s on 16 vCPUs (AMD EPYC)."]}